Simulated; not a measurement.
{"formula": "Sc5Ru4Ge", "space_group": "P4/mmm", "property": "orbital make-up of the electronic states", "method": {"name": "r²SCAN, with Löwdin's projections of the states", "program": "our DFT code", "known_error": "In our tests on 61 crystals, our DFT code and VASP agreed within 0.05 eV on a centre and 1 point on a share nine times in ten, but another choice of orbitals often changes a share by 10 to 60% of itself, and typically moves a centre by 0.1 eV, or by 0.3 for an early metal's d and 0.7 for a metal's p."}, "notes": ["Our DFT code projects the states on free atoms' orbitals, made orthogonal by Löwdin's method, and our own script averages over energy, so counts and shares are approximate.", "A shell's centre is the mean energy of the middle 80% of its filled states, over all its element's atoms, and its marks are the means around their 10% and 90% points. Its count includes its share of the bonds, so a formally empty shell has one too.", "Energies are from the Fermi level, and states are counted down to −12 eV, or −17 for Sc 3d, Ge 4s and Ge 4p. A shell may have gaps between its marks, so its centre is a mean and needn't be a level. Weight in a distant band can pull a mark far out, and the centre too.", "Densities of states are of both spins, and are converged to about 5%, except beside narrow peaks and in dips. Those at the Fermi level are averaged over about 0.1 eV, so beside a steep edge they take in its tail.", "The rest of the states lies in shells that aren't named, such as most elements' outer s, or in no orbital, as between the atoms. Most metals' empty p shells aren't projected on, so their neighbours' counts and shares take in part of that weight.", "The d shell of Sc is wide enough to take in part of the neighbours' states, so its weight in the filled states and at the Fermi level can be too high."], "values": {"filled_shells": {"Sc 3d": {"electrons_per_atom": 1.8, "centre_eV": -1.88, "lower_mark_eV": -3.5, "upper_mark_eV": -0.4}, "Ru 4d": {"electrons_per_atom": 7.5, "centre_eV": -1.74, "lower_mark_eV": -3.0, "upper_mark_eV": -0.6}, "Ge 4s": {"electrons_per_atom": 1.5, "centre_eV": -8.87, "lower_mark_eV": -10.4, "upper_mark_eV": -4.7}, "Ge 4p": {"electrons_per_atom": 3.1, "centre_eV": -2.93, "lower_mark_eV": -5.3, "upper_mark_eV": -0.8}}, "states_at_the_fermi_level_per_eV_per_atom": 0.51, "mean_states_per_eV_per_atom_in_ranges_from_the_fermi_level": {"−1.5 to 0 eV": 1.21, "−0.3 to 0 eV": 0.71, "0 to 0.3 eV": 0.44, "0 to 1.5 eV": 0.33}, "shares_at_the_fermi_level_percent": {"Sc 3d": 40, "Ru 4d": 30, "Ge 4p": 7, "Ge 4s": 1, "the rest": 22}, "states_at_the_fermi_level_per_eV_per_atom_of_its_element": {"Sc 3d": 0.41, "Ru 4d": 0.39, "Ge 4s": 0.028, "Ge 4p": 0.34}}, "structure": {"cell": {"a": 3.246, "c": 15.867}, "sites": [["Sc", "1a", 0, 0, 0], ["Sc", "2g", 0, 0, 0.1974], ["Sc", "2g", 0, 0, 0.392], ["Ru", "2h", 0.5, 0.5, 0.1012], ["Ru", "2h", 0.5, 0.5, 0.3027], ["Ge", "1d", 0.5, 0.5, 0.5]], "relaxed_in": "r²SCAN", "starting_structure": "a calculated one from the Open Quantum Materials Database"}, "ground_state": {"method": "r²SCAN", "program": "our DFT code", "energy_above_hull_meV_per_atom": 25, "magnetic_order": "none"}, "notes_on_the_results": {"notes": ["Within 1.5 eV of the Fermi level the density of states, per eV and atom and averaged over about 0.1 eV, is highest (1.71) at the lower end of that range. Within 1.5 eV of the Fermi level it is lowest (0.17) at +0.80 eV."]}, "run_times": {"this_property": ["Our DFT code, r²SCAN single point with density of states (10 atoms, 363 k-points, 2,000-point k-mesh for the density of states): 15 s on 16 vCPUs (AMD EPYC)."]}}